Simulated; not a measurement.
{"material": "monolayer α-In₂Se₃ (tetrahedral In down) on IrTe₂", "family": "contacts to monolayer semiconductors", "design": {"channel": "tetra-down-In2Se3", "contact": "IrTe2", "face": null}, "system": "monolayer α-In₂Se₃ (tetrahedral In down) on IrTe₂", "channel": "α-In₂Se₃ (tetrahedral In down)", "contact": "IrTe₂", "contact_structure": "1T", "contact_face": "(0001)", "method": "One unstrained sheet on a slab of the contact, relaxed in r²SCAN+rVV10 by our DFT code, with 0.1 eV of Gaussian smearing, from a structure that the learned potential PET-MAD had chosen and relaxed. The Fermi level and the electrostatic potential are from r²SCAN+rVV10 single points in our DFT code. The work of separation is from r²SCAN+rVV10 single points on the whole and its two parts, in our DFT code. The free sheet's HSE06 band edges, from our DFT code, with corrections for spin–orbit coupling and the k-mesh from r²SCAN+rVV10 in VASP 6.6.1 (our patched build), are placed by the electrostatic potential at the sheet's innermost atoms. The values are the cells' weighted mean. The contact's top face has distorted and its underside hasn't, so the change in the vacuum level is counted from that top face, with the sheet removed and the contact's atoms left in place. That face's work function is from a single point on each bare slab, in r²SCAN+rVV10 in our DFT code, and wasn't checked against experiment.", "check_against_measurements": {"summary": "Against published spectra of 18 monolayers on clean conductors (such as those of Bruix et al.), hole barriers were 0.20 eV off (root mean square, and 0.64 at worst), and the change from one channel to another 0.13 eV off, while three monolayer transistors' electron barriers (Xing et al. and Liu et al.) were 0.16 to 0.63 eV under the calculated ones. The change from one contact to another is much less sure: in those spectra it was 0.23 eV off, no better than predicting no change (0.20), and in devices, mostly of thicker flakes that were calculated as one sheet, it was 0.34 eV off against 0.42, a gain that rests on one laboratory's series, with only 5 of 14 large calculated changes measured at half their size or more. One more measured contact gave no result, as its relaxation didn't settle. A later comparison, with one spectrum each of MoSSe, WSSe, PtTe₂, phosphorene, arsenene and PbI₂ (such as that of Sakano et al.), was worse: their hole barriers were 0.38 eV off (0.73 for phosphorene), and a change of channel 0.41 eV, against 0.73 for predicting none. Beyond those, only the dichalcogenides of Mo and W, PtSe₂, InSe and GaSe were compared. The other properties, the metallic compounds and most of the other contacts weren't.", "properties": {"electron barrier": {"bar": "missed, with an error of 0.23 eV in a change of contact in spectra, against 0.20 for predicting no change, though it met the bar in devices and, over all the spectra, for a change of channel", "least_change_taken_as_resolved": "0.45 eV"}, "hole barrier": {"bar": "missed, with an error of 0.23 eV in a change of contact in spectra, against 0.20 for predicting no change, though it met the bar in devices and, over all the spectra, for a change of channel", "least_change_taken_as_resolved": "0.45 eV"}}, "failed": {"a barrier's change between two contacts, against spectra": "an error in a change of 0.23 eV, against a bar of 0.40 and 0.20 for predicting no change, though it beat that against devices"}}, "limits": "This is an ideal, clean and static contact to an undoped sheet, unlike a metal that is evaporated straight onto one. The free sheet's edges are moved rigidly, which leaves out the contact's screening of the gap and the mixing of their states. Barriers read from transistors can be far lower. Only pure Fe, Co and Ni have spin, and no charge density wave is looked for, though a contact's free top layer can relax into one. The sheet can shift one thin slab's work function by up to about 0.3 eV.", "notes": ["its edges are moved with the potential at its middle, so once carriers enter a band that lies on one side, the barriers can be off by about 0.3 eV"], "caution": "Some of these results are doubtful; see the notes after them.", "definitions": "The electron barrier is the sheet's conduction edge less the Fermi level, and the hole barrier the Fermi level less its valence edge. The spacing is between the two facing planes of atoms. The work of separation parts the two without letting either relax.", "free_sheet": {"structure": "α", "lattice_A": [4.028, 4.028], "ionisation_energy_eV": 5.498, "electron_affinity_eV": 3.96}, "values": {"electron_barrier_eV": 0.863, "hole_barrier_eV": 0.675, "work_function_of_slab_underside_eV": 5.075, "work_function_of_bare_top_face_eV": 4.941, "vacuum_level_change_on_adding_sheet_eV": 1.258, "rigid_work_of_separation_J_per_m2": 0.327, "spacing_between_outer_planes_A": 3.169}, "cells": [{"contact_thickness": "2 layers", "contact_strains": [0.0217, 0.0217], "area_A2": 14.05, "weight": 0.459, "values": {"electron_barrier_eV": 0.813, "hole_barrier_eV": 0.725, "work_function_of_slab_underside_eV": 5.007, "work_function_of_bare_top_face_eV": 4.947, "vacuum_level_change_on_adding_sheet_eV": 1.211, "rigid_work_of_separation_J_per_m2": 0.408, "spacing_between_outer_planes_A": 2.847}, "largest_force_eV_per_A": 0.017, "structure_from_learned_potential": {"cell_A": [[4.028, 0.0, 0.0], [-2.014, 3.488, 0.0], [0.0, 0.0, 31.489]], "symbols": ["Se", "In", "Se", "In", "Se", "Te", "Ir", "Te", "Te", "Ir", "Te"], "positions_A": [[0.016, 2.334, 17.74], [0.014, 4.658, 18.981], [0.04, 4.715, 21.496], [2.059, 3.561, 23.181], [0.046, 2.396, 24.489], [0.0, 0.0, 14.883], [2.014, 1.163, 13.605], [0.0, 2.326, 12.265], [0.0, 0.0, 9.622], [2.014, 1.163, 8.335], [0.0, 2.326, 7.0]]}, "structure_after_dft": {"cell_A": [[4.028, 0.0, 0.0], [-2.014, 3.488, 0.0], [0.0, 0.0, 31.489]], "symbols": ["Se", "In", "Se", "In", "Se", "Te", "Ir", "Te", "Te", "Ir", "Te"], "positions_A": [[0.012, 2.34, 17.735], [0.012, 4.665, 18.977], [0.032, 4.702, 21.486], [2.052, 3.548, 23.168], [0.037, 2.384, 24.48], [0.007, 0.007, 14.889], [2.02, 1.17, 13.635], [0.007, 2.333, 12.272], [0.0, 0.0, 9.637], [2.014, 1.163, 8.298], [0.0, 2.326, 7.002]]}}, {"contact_thickness": "2 layers", "contact_strains": [-0.0184, -0.0184], "area_A2": 168.6, "weight": 0.541, "values": {"electron_barrier_eV": 0.905, "hole_barrier_eV": 0.632, "work_function_of_slab_underside_eV": 5.133, "work_function_of_bare_top_face_eV": 4.936, "vacuum_level_change_on_adding_sheet_eV": 1.297, "rigid_work_of_separation_J_per_m2": 0.259, "spacing_between_outer_planes_A": 3.443}, "largest_force_eV_per_A": 0.038, "structure_from_learned_potential": {"cell_A": [[0.0, 13.953, 0.0], [-12.083, -6.976, 0.0], [0.0, 0.0, 32.525]], "symbols": ["Se", "In", "Se", "In", "Se", "Se", "In", "Se", "In", "Se", "Se", "In", "Se", "In", "Se", "Se", "In", "Se", "In", "Se", "Se", "In", "Se", "In", "Se", "Se", "In", "Se", "In", "Se", "Se", "In", "Se", "In", "Se", "Se", "In", "Se", "In", "Se", "Se", "In", "Se", "In", "Se", "Se", "In", "Se", "In", "Se", "Se", "In", "Se", "In", "Se", "Se", "In", "Se", "In", "Se", "Te", "Te", "Te", "Te", "Te", "Te", "Te", "Te", "Te", "Te", "Te", "Te", "Te", "Ir", "Ir", "Ir", "Ir", "Ir", "Ir", "Ir", "Ir", "Ir", "Ir", "Ir", "Ir", "Ir", "Te", "Te", "Te", "Te", "Te", "Te", "Te", "Te", "Te", "Te", "Te", "Te", "Te", "Te", "Te", "Te", "Te", "Te", "Te", "Te", "Te", "Te", "Te", "Te", "Te", "Te", "Ir", "Ir", "Ir", "Ir", "Ir", "Ir", "Ir", "Ir", "Ir", "Ir", "Ir", "Ir", "Ir", "Te", "Te", "Te", "Te", "Te", "Te", "Te", "Te", "Te", "Te", "Te", "Te", "Te"], "positions_A": [[-15.171, -2.252, 18.766], [-15.16, 0.061, 20.027], [-15.173, 0.068, 22.537], [-13.172, -1.101, 24.214], [-15.188, -2.266, 25.516], [-11.156, -2.264, 18.762], [-11.146, 0.067, 19.998], [-11.154, 0.068, 22.511], [-9.147, -1.094, 24.203], [-11.155, -2.258, 25.518], [-13.159, 1.254, 18.784], [-13.166, 3.576, 20.019], [-13.169, 3.566, 22.529], [-11.156, 2.391, 24.196], [-13.161, 1.228, 25.519], [-15.209, 4.732, 18.811], [-15.212, 7.068, 20.018], [-15.187, 7.053, 22.53], [-13.164, 5.88, 24.215], [-15.18, 4.72, 25.525], [-9.152, 1.23, 18.729], [-9.145, 3.558, 19.97], [-9.141, 3.561, 22.484], [-7.13, 2.391, 24.182], [-9.14, 1.235, 25.5], [-11.167, 4.739, 18.748], [-11.175, 7.046, 20.003], [-11.159, 7.052, 22.516], [-9.139, 5.879, 24.193], [-11.145, 4.714, 25.507], [-13.192, 8.215, 18.767], [-13.172, 10.535, 20.009], [-13.167, 10.535, 22.523], [-11.156, 9.369, 24.211], [-13.167, 8.205, 25.52], [-5.145, 1.225, 18.756], [-5.123, 3.557, 19.987], [-5.11, 3.559, 22.5], [-3.099, 2.388, 24.208], [-5.122, 1.235, 25.509], [-7.121, 4.71, 18.72], [-7.138, 7.013, 20.009], [-7.126, 7.042, 22.519], [-5.116, 5.873, 24.207], [-7.132, 4.707, 25.502], [-9.144, 8.183, 18.767], [-9.162, 10.506, 20.015], [-9.147, 10.528, 22.528], [-7.131, 9.369, 24.225], [-9.143, 8.198, 25.516], [-5.1, 8.19, 18.815], [-5.132, 10.523, 20.038], [-5.117, 10.532, 22.547], [-3.1, 9.366, 24.23], [-5.117, 8.196, 25.522], [-7.149, 11.664, 18.789], [-7.155, 14.015, 19.998], [-7.133, 14.018, 22.509], [-5.115, 12.857, 24.221], [-7.134, 11.7, 25.52], [0.032, -0.005, 15.422], [-0.925, 3.755, 15.449], [-3.657, 1.075, 15.404], [-6.462, -1.571, 15.36], [-9.289, -4.242, 15.405], [-1.886, 7.481, 15.362], [-4.665, 4.842, 15.414], [-7.406, 2.166, 15.444], [-10.217, -0.535, 15.434], [-2.756, 11.253, 15.32], [-5.589, 8.621, 15.331], [-8.381, 5.935, 15.436], [-11.144, 3.184, 15.42], [-1.491, 1.615, 13.969], [-2.492, 5.309, 13.965], [-5.243, 2.669, 13.991], [-8.065, 0.043, 13.99], [-10.866, -2.658, 13.973], [-3.402, 9.105, 13.914], [-6.222, 6.428, 13.973], [-8.966, 3.768, 14.01], [-11.773, 1.051, 13.976], [-4.295, -1.048, 13.937], [-7.14, -3.708, 13.94], [-9.894, 7.547, 13.978], [-0.547, 11.802, 13.965], [-2.102, -0.535, 12.539], [-3.085, 3.172, 12.526], [-5.89, 0.544, 12.542], [-8.702, -2.092, 12.541], [-11.43, -4.804, 12.523], [-4.041, 6.935, 12.541], [-6.803, 4.269, 12.553], [-9.613, 1.64, 12.552], [-0.34, 5.9, 12.529], [-4.949, 10.754, 12.526], [-7.732, 8.076, 12.536], [-10.474, 5.392, 12.541], [-1.21, 9.661, 12.536], [0.0, 0.0, 9.87], [-0.93, 3.756, 9.87], [-3.718, 1.073, 9.87], [-6.506, -1.61, 9.87], [-9.295, -4.293, 9.87], [-1.859, 7.513, 9.87], [-4.648, 4.83, 9.87], [-7.436, 2.147, 9.87], [-10.224, -0.537, 9.87], [-2.788, 11.27, 9.87], [-5.577, 8.586, 9.87], [-8.366, 5.903, 9.87], [-11.154, 3.22, 9.87], [-1.549, 1.61, 8.465], [-2.479, 5.366, 8.465], [-5.267, 2.683, 8.465], [-8.056, 0.0, 8.465], [-10.844, -2.683, 8.465], [-3.408, 9.123, 8.465], [-6.197, 6.44, 8.465], [-8.985, 3.756, 8.465], [-11.774, 1.073, 8.465], [-4.338, -1.073, 8.465], [-7.126, -3.756, 8.465], [-9.915, 7.513, 8.465], [-0.62, 11.806, 8.465], [-2.169, -0.537, 7.0], [-3.098, 3.22, 7.0], [-5.887, 0.537, 7.0], [-8.675, -2.147, 7.0], [-11.464, -4.83, 7.0], [-4.028, 6.976, 7.0], [-6.816, 4.293, 7.0], [-9.605, 1.61, 7.0], [-0.31, 5.903, 7.0], [-4.957, 10.733, 7.0], [-7.746, 8.05, 7.0], [-10.534, 5.366, 7.0], [-1.239, 9.66, 7.0]]}, "structure_after_dft": {"cell_A": [[0.0, 13.953, 0.0], [-12.083, -6.976, 0.0], [0.0, 0.0, 32.525]], "symbols": ["Se", "In", "Se", "In", "Se", "Se", "In", "Se", "In", "Se", "Se", "In", "Se", "In", "Se", "Se", "In", "Se", "In", "Se", "Se", "In", "Se", "In", "Se", "Se", "In", "Se", "In", "Se", "Se", "In", "Se", "In", "Se", "Se", "In", "Se", "In", "Se", "Se", "In", "Se", "In", "Se", "Se", "In", "Se", "In", "Se", "Se", "In", "Se", "In", "Se", "Se", "In", "Se", "In", "Se", "Te", "Te", "Te", "Te", "Te", "Te", "Te", "Te", "Te", "Te", "Te", "Te", "Te", "Ir", "Ir", "Ir", "Ir", "Ir", "Ir", "Ir", "Ir", "Ir", "Ir", "Ir", "Ir", "Ir", "Te", "Te", "Te", "Te", "Te", "Te", "Te", "Te", "Te", "Te", "Te", "Te", "Te", "Te", "Te", "Te", "Te", "Te", "Te", "Te", "Te", "Te", "Te", "Te", "Te", "Te", "Ir", "Ir", "Ir", "Ir", "Ir", "Ir", "Ir", "Ir", "Ir", "Ir", "Ir", "Ir", "Ir", "Te", "Te", "Te", "Te", "Te", "Te", "Te", "Te", "Te", "Te", "Te", "Te", "Te"], "positions_A": [[-15.166, -2.248, 18.821], [-15.166, 0.06, 20.098], [-15.177, 0.071, 22.605], [-13.182, -1.097, 24.277], [-15.202, -2.269, 25.572], [-11.165, -2.263, 18.823], [-11.15, 0.069, 20.057], [-11.165, 0.068, 22.567], [-9.156, -1.092, 24.256], [-11.164, -2.25, 25.584], [-13.17, 1.252, 18.838], [-13.183, 3.574, 20.08], [-13.185, 3.561, 22.588], [-11.163, 2.394, 24.242], [-13.162, 1.233, 25.584], [-15.225, 4.732, 18.873], [-15.213, 7.075, 20.072], [-15.197, 7.049, 22.58], [-13.168, 5.882, 24.259], [-15.184, 4.731, 25.588], [-9.145, 1.24, 18.797], [-9.15, 3.568, 20.035], [-9.152, 3.561, 22.542], [-7.132, 2.392, 24.213], [-9.142, 1.241, 25.548], [-11.18, 4.733, 18.811], [-11.179, 7.057, 20.056], [-11.166, 7.051, 22.566], [-9.143, 5.884, 24.236], [-11.149, 4.718, 25.558], [-13.198, 8.226, 18.821], [-13.175, 10.54, 20.081], [-13.172, 10.534, 22.589], [-11.161, 9.373, 24.274], [-13.177, 8.204, 25.574], [-5.14, 1.232, 18.784], [-5.125, 3.566, 20.027], [-5.116, 3.557, 22.539], [-3.104, 2.388, 24.249], [-5.13, 1.242, 25.557], [-7.139, 4.727, 18.781], [-7.148, 7.035, 20.065], [-7.134, 7.049, 22.575], [-5.121, 5.876, 24.25], [-7.136, 4.707, 25.546], [-9.154, 8.205, 18.815], [-9.176, 10.514, 20.094], [-9.156, 10.525, 22.602], [-7.136, 9.373, 24.294], [-9.152, 8.195, 25.581], [-5.099, 8.196, 18.88], [-5.14, 10.526, 20.116], [-5.125, 10.527, 22.622], [-3.108, 9.371, 24.302], [-5.124, 8.192, 25.591], [-7.161, 11.661, 18.86], [-7.139, 14.018, 20.049], [-7.136, 14.013, 22.559], [-5.122, 12.859, 24.274], [-7.144, 11.709, 25.586], [0.104, -0.224, 15.515], [-0.929, 3.742, 15.367], [-3.457, 1.115, 15.296], [-6.297, -1.536, 15.37], [-9.392, -4.058, 15.288], [-1.972, 7.246, 15.316], [-4.852, 4.974, 15.512], [-7.352, 2.302, 15.288], [-9.968, -0.55, 15.536], [-2.601, 11.166, 15.284], [-5.623, 8.703, 15.309], [-8.599, 6.038, 15.37], [-11.144, 2.803, 15.515], [-1.16, 1.461, 13.939], [-2.777, 5.096, 13.915], [-5.047, 2.855, 13.956], [-7.9, 0.073, 13.998], [-10.933, -2.323, 13.889], [-3.371, 9.041, 13.927], [-6.38, 6.514, 13.994], [-9.224, 3.802, 13.994], [-11.735, 0.655, 13.999], [-4.12, -1.072, 13.943], [-7.15, -3.604, 13.89], [-10.164, 7.725, 13.892], [-0.254, 11.538, 14.012], [-1.864, -0.725, 12.62], [-2.887, 2.93, 12.485], [-5.711, 0.604, 12.63], [-8.682, -1.963, 12.511], [-11.373, -4.491, 12.424], [-4.193, 6.91, 12.573], [-6.909, 4.317, 12.651], [-9.616, 1.555, 12.618], [-0.668, 5.808, 12.453], [-4.896, 10.742, 12.551], [-7.87, 8.169, 12.6], [-10.482, 5.52, 12.452], [-1.095, 9.433, 12.634], [0.0, 0.0, 9.771], [-0.93, 3.756, 9.771], [-3.718, 1.073, 9.771], [-6.506, -1.61, 9.771], [-9.295, -4.293, 9.771], [-1.859, 7.513, 9.771], [-4.648, 4.83, 9.771], [-7.436, 2.147, 9.771], [-10.224, -0.537, 9.771], [-2.788, 11.27, 9.771], [-5.577, 8.586, 9.771], [-8.366, 5.903, 9.771], [-11.154, 3.22, 9.771], [-1.549, 1.61, 8.389], [-2.479, 5.366, 8.389], [-5.267, 2.683, 8.389], [-8.056, 0.0, 8.389], [-10.844, -2.683, 8.389], [-3.408, 9.123, 8.389], [-6.197, 6.44, 8.389], [-8.985, 3.756, 8.389], [-11.774, 1.073, 8.389], [-4.338, -1.073, 8.389], [-7.126, -3.756, 8.389], [-9.915, 7.513, 8.389], [-0.62, 11.806, 8.389], [-2.169, -0.537, 6.923], [-3.098, 3.22, 6.923], [-5.887, 0.537, 6.923], [-8.675, -2.147, 6.923], [-11.464, -4.83, 6.923], [-4.028, 6.976, 6.923], [-6.816, 4.293, 6.923], [-9.605, 1.61, 6.923], [-0.31, 5.903, 6.923], [-4.957, 10.733, 6.923], [-7.746, 8.05, 6.923], [-10.534, 5.366, 6.923], [-1.239, 9.66, 6.923]]}}], "notes_on_the_results": {"notes": ["the two cells' spacings differ by over 0.5 Å, so they are bound in unlike ways, and their mean is neither one's", "in the first cell, the learned potential slid the contact's top layer out of its crystal's stacking, so a second start was made with that slide forbidden; once DFT had relaxed both freely, the second was 8.5 meV/Å² lower in energy, so the second is given", "in the second cell, the contact's top layer has distorted, by up to 0.43 Å, as in a charge density wave that fits this cell or by the sheet's pull, while the slab's bottom was held flat, so the barriers include any change that this makes in the contact", "the sheet is polar, so its ionisation energy and affinity are those of the side that faces the contact; on the free sheet's far side the vacuum level differs from that side's by +1.36 eV, in r²SCAN+rVV10"]}, "run_times": ["starting structure from the learned potential PET-MAD, 3 runs (11 to 138 atoms): 21 to 32 s each on 16 vCPUs (AMD EPYC).", "r²SCAN+rVV10 relaxation in our DFT code, 2 runs (11 atoms): 75 to 164 s each on 16 vCPUs (AMD EPYC, Intel Xeon).", "r²SCAN+rVV10 relaxation in our DFT code, 2 runs (138 atoms): 2,405 to 5,841 s each on 60 vCPUs (Intel Xeon).", "r²SCAN+rVV10 single point in our DFT code (138 atoms): 364 s on 60 vCPUs (AMD EPYC).", "r²SCAN+rVV10 single points on the whole and its two parts in our DFT code (138 atoms): 758 s on 60 vCPUs (Intel Xeon).", "r²SCAN+rVV10 single point in our DFT code (11 atoms): 103 s on 16 vCPUs (Intel Xeon).", "r²SCAN+rVV10 single points on the whole and its two parts in our DFT code (11 atoms): 79 s on 16 vCPUs (Intel Xeon).", "single point in r²SCAN+rVV10, in our DFT code (6 atoms): 21 s on 8 vCPUs (AMD EPYC).", "single point in r²SCAN+rVV10, in our DFT code (78 atoms): 206 s on 16 vCPUs (AMD EPYC)."]}